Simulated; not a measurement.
{"formula": "GaAl2As3", "space_group": "Cc", "property": "point defect", "of": {"defect": "Mg on Ga's site"}, "method": {"name": "DD-RSH-CAM supercell at one k-point, with the atoms held where r²SCAN left them after a search in PBEsol, and corrected for its size", "program": "VASP 6.6.1, with our DFT code for the band gap and the permittivities, and pydefect 0.10.1 for the correction", "known_error": "Four deep acceptors' levels were 0.4 to 1.2 eV deeper than measured."}, "notes": ["Charges from +1 to −1 were calculated, in a supercell of 48 atoms whose images lie 10.6 Å apart. There, at one mean-value k-point, away from Γ, VASP relaxed eight defect structures with PBEsol, and then, with r²SCAN, the best at each charge that the defect held. A relaxation stops, often at its first step in the second functional, once it is predicted to gain under 4 meV more in the first or 8 meV in the second, and that gain is counted. One that runs out of steps may have up to 50 meV left. The size correction (after Kumagai and Oba) uses a static permittivity of 11.2.", "Only the nearest neighbours are listed, so longer bonds may be left out.", "A shallow level's depth isn't the hybrid's own, since the model takes its mass and permittivity from the study in r²SCAN.", "The remaining notes are on the crystal's structure and ground state.", "The gap in r²SCAN is typically 20 to 30% too narrow, by our tests."], "caution": "Some of these results are doubtful; see the notes after them.", "values": {"host_band_gap_eV": 2.16, "stable_charges": [0, -1], "transition_levels": [{"charges": "0/-1", "above_valence_band_eV": 0.05, "below_conduction_band_eV": 2.11, "kind": "shallow acceptor"}]}, "structure": {"cell": {"a": 6.948, "b": 12.043, "c": 6.948, "beta": 109.41}, "sites": [["Ga", "4a", 0, 0.0831, 0], ["Al", "4a", 0.0001, 0.2499, 0.4999], ["Al", "4a", 0.4993, 0.0834, 0.4999], ["As", "4a", 0.3745, 0.4166, 0.1248], ["As", "4a", 0.3749, 0.2501, 0.6251], ["As", "4a", 0.3752, 0.0834, 0.125]], "relaxed_in": "r²SCAN", "starting_structure": "a calculated one from the Alexandria database"}, "ground_state": {"method": "r²SCAN", "program": "our DFT code", "energy_above_hull_meV_per_atom": 3, "magnetic_order": "none"}, "notes_on_the_results": {"notes": ["VASP then ran DD-RSH-CAM on two of the defect's structures and on the perfect cell, with the atoms held. Those are the states that were stable in r²SCAN or might become so, and the hybrid hasn't tested any other charge. The valence-band top is the perfect cell's highest level, moved by r²SCAN's step from its k-point to the true top, and the gap of 2.2 eV is DD-RSH-CAM's by our DFT code. DD-RSH-CAM's share of exact exchange falls from 100% at short range to 11% at long range, which is the inverse of the crystal's electronic permittivity, and is half way between at 0.4 Å.", "As the Fermi level rises through the gap, the defect's charge goes from 0 to −1. (0/−1) is shallow: no deeper state of its hole was found, and a hydrogen-like model with a calculated band mass of 0.44 free-electron masses binds it by roughly 0.048 eV. No positive state was found to be stable in the gap.", "Counting from the valence-band top, the study from r²SCAN's energies, in HSE06's gap of 2.1 eV, has (0/−1) shallow, about 0.048 eV from the valence-band top by a hydrogen-like model.", "At a charge of −1, it has 4 As at 2.54 Å, where Ga had 4 As at 2.46 Å.", "In DD-RSH-CAM some of the charge is in a band at a charge of 0, so that state is left out.", "These further numbers aren't settled. A state at a charge of 0 isn't counted, since some of the charge is in a band. If it is counted, then by DD-RSH-CAM's own states, at 0 and −1, (0/−1) lies 0.32 eV above the valence-band top. The energy of so spread a hole depends on the cell. At its one k-point, the perfect crystal's highest filled level lies 0.10 eV below the valence-band top, and the hole gains up to 0.20 eV by exchange with itself."]}, "run_times": {"this_property": ["Our DFT code, r²SCAN DFPT permittivity and Born charges with their ground state (12 atoms, 4×4×4 k-mesh, 6×6×6 k-mesh for the density and further k-points of its own for the field's response): 7 s on one H100 GPU.", "Our DFT code, RPA@r²SCAN dielectric matrix at one q-point with its ground state (12 atoms, 3 k-points, 1,144 empty bands, 150 eV screening cutoff): 32 s on 16 vCPUs (Intel Xeon).", "Our DFT code, DD-RSH-CAM single point (12 atoms, 36 k-points): 65 s on 16 vCPUs (Intel Xeon 6975P-C).", "Our DFT code, DD-RSH-CAM's screened stand-in single point with band energies (12 atoms, 36 k-points, bands at 1 k-point): 59 s on 16 vCPUs (AMD EPYC).", "Our DFT code, r²SCAN single point (12 atoms, 36 k-points): 12 s on 4 vCPUs (AMD EPYC).", "Our DFT code, HSE06 single point with band energies (12 atoms, 36 k-points, bands at 1 k-point): 69 s on 16 vCPUs (AMD EPYC).", "Our DFT code, r²SCAN single point with band energies (12 atoms, 80 k-points, bands at 4 k-points): 15 s on 4 vCPUs (AMD EPYC).", "Our DFT code, r²SCAN DFPT Γ-point phonons, permittivity and Born charges with their ground state (12 atoms, 4×4×4 k-mesh, 6×6×6 k-mesh for the density and further k-points of its own for the field's response): 83 s on 16 vCPUs (AMD EPYC).", "pydefect, finite-size charge corrections, 8 runs: 2 to 3 s each on 4 vCPUs, summing to 17 s.", "Its runs, timed or not, include those on the perfect crystal, and the semilocal search for the defect's structures."]}}